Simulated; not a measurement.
{"film": "amorphous Ga–Zn oxide (Ga:Zn = 5:1)", "defect": "an oxygen vacancy", "method": "Plane-wave PAW DFT in VASP 6.6.1, with the potentials In_d, Ga_d_GW, Zn, O and H, at 450 eV, in a periodic amorphous cell of about 72 metal atoms, made self-consistent at the one k-point (¼, ¼, ¼). Each run begins with a rough one in PBEsol, which in a charged cell gives a BRMIX warning, as it starts from neutral atoms. Every run is a single point at a structure that r²SCAN relaxed in our DFT code, in a cell that a learned potential had quenched. A defect's structure is a minimum from a search about one site. It needn't be the lowest there, nor its charge the stable one. The cell has one defect for about 100 O, and a uniform background cancels any charge. Its O are matched to the perfect film's by the least movement, which also names any vacant site, and a distance from the defect is from the nearest of that site and its H. The O K edge is the absorption of X-rays by one O's 1s electron, in the dipole approximation, as the mean of three polarisations. The cell is made self-consistent, without spin, with a whole 1s electron or half of one taken from that O and from the cell, in the meta-GGA r²SCAN or LAK. With that density held, the empty levels are found at four special k-points. A line's energy is its level, plus the cost in total energy of the whole hole in the same functional, plus one constant for each method, which puts crystalline ZnO's highest peak at 537.6 eV, the median of seven published spectra, which span 1.1 eV. Lines are Gaussians, 1 eV wide at half height, and there are no vibrations or excitations of a second electron. Everything is for 528 to 548 eV. The edge is where the cross-section first reaches 0.25 Mb, the mean energy is weighted by it, and a peak is a maximum that stands out by 3% of the highest. An initial-state shift is the depth of r²SCAN's 1s level with no hole, less the mean in the perfect cell. For that, the levels of the half of the atoms that lie furthest from the defect are aligned with the perfect cell's. The O is the hydroxyl's, or at a vacancy the one within 4 Å whose level the vacancy changes most, up or down. It's compared with the O at the same site of the perfect film. A film's spectrum would be the mean over all its O. In, Ga and Zn count as bonded to O within 2.65, 2.35 and 2.5 Å, and to H within 2.45, 2.2 and 2.25, and H to O within 1.3.", "film's_making": "The film is modelled by 8 cubic, periodic and stoichiometric cells of 174 atoms, with no surface and no hydrogen of their own. A learned potential cooled each from a melt, at 10 K/ps from 1,900 to 700 K, at no pressure. r²SCAN relaxed the cells to zero pressure, though a cube keeps a shear stress of about 1 GPa, and aged them: it put a vacancy (neutral, and +2) or a proton at each O, or a hydride beside each metal atom, relaxed, undid that and relaxed again, and kept any form that was over 0.04 eV lower with no O–O or metal–metal bond. A wider search can still find lower ones. A sputtered or ALD film isn't made so, and its structure may differ.", "known_errors": "At three sites in r²SCAN with a whole hole, a 3×3×3 mesh in place of the four k-points changed the cross-section by 1% on average, and moved the edge and peaks by at most 0.1 eV, though a faint peak can come or go. No larger cell was tried, and no second code has repeated a spectrum.", "lab_check": "Six measured peaks of crystalline β-Ga₂O₃, In₂O₃ and Mg(OH)₂ were compared with our nearest ones. On the scale that we had fixed beforehand, from the highest peaks of ZnO and MgO, r²SCAN's with a whole hole were 1.0 eV off on average, or 30% of the peaks' spacing, which misses our bar of 15%. That matched different peaks of MgO, so after seeing the spectra we set the scale here on ZnO alone. On it the miss is 0.5 eV (15%) with a whole hole in either functional, which is no fresh test. Half a hole does as well on the oxides, but gives no separate first peak in the hydroxide. The heights weren't checked, and we found no measured spectrum of a film like these or of a defect.", "series": "O K edges: oxygen vacancies in amorphous Ga–Zn oxide (Ga:Zn = 5:1)", "cell": {"name": "cell 3, site 162", "atoms_with_no_defect": "Ga60 Zn12 O102", "side_Å": 12.83, "film's_density_g/cm³": 5.2}, "charge": "0", "metals_about_the_vacant_site_in_the_perfect_film": "Ga3", "atoms_within_4_Å_of_the_defect_or_described_below,_by_their_numbers_in_this_cell,_xyz_in_Å": "the vacant site: 0.00 0.00 0.00; Ga 57: -1.18 0.00 -1.15; Ga 16: 0.89 1.36 0.30; O 148: -1.77 -1.04 0.31; Ga 23: -0.22 -1.78 1.08; O 96: 0.90 -1.94 -0.53; O 126: -2.27 1.47 -0.59; O 165: 0.92 -1.01 2.42; Zn 66: 2.31 -0.90 -1.33; O 75: -0.28 2.48 1.44; O 77: -0.69 1.33 -2.61; Ga 2: -2.02 1.97 1.14; O 161: 1.22 2.74 -1.05; O 91: -1.66 -0.95 -2.70; O 113: -2.09 0.76 2.56; O 162: 2.45 2.18 1.11; Ga 0: 1.06 2.00 -2.69; O 102: 2.22 0.50 -2.74; O 104: 3.55 -0.40 0.11; Ga 52: -2.90 -0.89 1.92; O 122: -1.56 -2.04 2.64; O 159: -0.48 -3.69 0.79; Ga 50: 0.77 -3.56 -1.42; Ga 56: -2.16 2.65 -2.06", "O": "atom 122", "is": "the most changed O within 4 Å", "neighbours_(and_how_many_O_each_metal_has)": "Ga at 1.91 Å (5 O), Zn at 1.92 Å (5 O), Ga at 2.07 Å (5 O), Zn at 2.13 Å (5 O)", "from_the_defect_Å": 3.68, "in_the_perfect_film": "Ga at 1.88 Å (5 O), Zn at 1.91 Å (4 O), Ga at 2.01 Å (5 O)", "moved_from_there_Å": 0.55, "initial-state_shift_in_r²SCAN_eV": -1.01, "of_which_the_change_from_the_perfect_film_eV": -0.38, "absorption_in_the_perfect_film": {"cross-section_in_Mb_at_every_0.5_eV_from_528_eV": {"r²SCAN, whole hole": "0.00 0.00 0.00 0.00 0.00 0.01 0.04 0.11 0.25 0.48 0.73 0.90 0.90 0.79 0.68 0.59 0.55 0.56 0.58 0.62 0.67 0.76 0.89 0.97 0.92 0.83 0.77 0.70 0.57 0.51 0.52 0.48 0.41 0.36 0.32 0.26 0.22 0.21 0.23 0.26 0.29", "r²SCAN, half a hole": "0.00 0.00 0.00 0.00 0.00 0.02 0.06 0.13 0.24 0.41 0.64 0.86 0.95 0.89 0.78 0.68 0.65 0.64 0.61 0.58 0.63 0.74 0.93 1.08 1.11 1.07 1.04 0.90 0.74 0.71 0.71 0.64 0.57 0.50 0.39 0.30 0.27 0.27 0.29 0.31 0.36", "LAK, whole hole": "0.00 0.00 0.00 0.00 0.00 0.02 0.06 0.14 0.30 0.51 0.71 0.82 0.82 0.76 0.68 0.57 0.52 0.54 0.55 0.58 0.66 0.75 0.85 0.91 0.86 0.78 0.76 0.69 0.57 0.51 0.51 0.45 0.38 0.35 0.31 0.25 0.21 0.22 0.23 0.26 0.30"}, "peaks_in_eV_(and_Mb)": {"r²SCAN, whole hole": "533.7 (0.92), 539.5 (0.98)", "r²SCAN, half a hole": "534.0 (0.95), 539.8 (1.12)", "LAK, whole hole": "533.7 (0.84), 539.5 (0.91)"}, "edge_eV": {"r²SCAN, whole hole": 531.99, "r²SCAN, half a hole": 532.05, "LAK, whole hole": 531.86}, "mean_energy_eV": {"r²SCAN, whole hole": 538.75, "r²SCAN, half a hole": 539.14, "LAK, whole hole": 538.74}}, "absorption_with_the_defect": {"cross-section_in_Mb_at_every_0.5_eV_from_528_eV": {"r²SCAN, whole hole": "0.00 0.00 0.00 0.00 0.00 0.01 0.03 0.11 0.27 0.46 0.62 0.66 0.63 0.64 0.64 0.60 0.62 0.63 0.63 0.63 0.73 0.89 0.92 0.93 1.01 1.02 0.98 0.96 0.87 0.71 0.55 0.42 0.33 0.28 0.25 0.25 0.26 0.26 0.25 0.27 0.30", "r²SCAN, half a hole": "0.00 0.00 0.00 0.00 0.01 0.03 0.08 0.18 0.31 0.44 0.56 0.61 0.64 0.65 0.61 0.65 0.69 0.65 0.57 0.57 0.71 0.85 0.93 1.04 1.11 1.12 1.19 1.29 1.28 1.10 0.83 0.60 0.45 0.38 0.35 0.34 0.34 0.32 0.32 0.34 0.35", "LAK, whole hole": "0.00 0.00 0.00 0.00 0.00 0.01 0.05 0.13 0.29 0.46 0.59 0.62 0.62 0.63 0.59 0.55 0.60 0.62 0.59 0.60 0.75 0.88 0.86 0.87 0.94 0.95 0.95 0.95 0.87 0.71 0.53 0.40 0.32 0.27 0.25 0.25 0.26 0.25 0.24 0.27 0.30"}, "peaks_in_eV_(and_Mb)": {"r²SCAN, whole hole": "533.4 (0.66), 540.3 (1.03)", "r²SCAN, half a hole": "536.0 (0.69), 541.7 (1.30)", "LAK, whole hole": "534.5 (0.63), 536.3 (0.62), 538.6 (0.88), 540.3 (0.95)"}, "edge_eV": {"r²SCAN, whole hole": 531.96, "r²SCAN, half a hole": 531.78, "LAK, whole hole": 531.89}, "mean_energy_eV": {"r²SCAN, whole hole": 539.08, "r²SCAN, half a hole": 539.52, "LAK, whole hole": 539.08}}, "change_from_the_perfect_film_eV": {"edge": {"r²SCAN, whole hole": -0.03, "r²SCAN, half a hole": -0.28, "LAK, whole hole": 0.02}, "mean energy": {"r²SCAN, whole hole": 0.33, "r²SCAN, half a hole": 0.38, "LAK, whole hole": 0.34}}, "run_times": ["r²SCAN ground state, with core levels and field gradients, in VASP, 2 runs (173 to 174 atoms): 604 to 633 s each on 16 vCPUs (Intel Xeon).", "r²SCAN single point with a core hole, and its absorption at that density, in VASP, 2 runs (173 to 174 atoms): 1,437 to 2,055 s each on 16 vCPUs (AMD EPYC).", "r²SCAN single point with half a core hole, and its absorption at that density, in VASP, 2 runs (173 to 174 atoms): 1,393 to 1,771 s each on 16 vCPUs (AMD EPYC).", "LAK single point with a core hole, and its absorption at that density, in VASP, 2 runs (173 to 174 atoms): 1,775 to 1,998 s each on 16 vCPUs (AMD EPYC).", "LAK ground state, with core levels and field gradients, in VASP, 2 runs (173 to 174 atoms): 794 to 812 s each on 16 vCPUs (AMD EPYC)."]}